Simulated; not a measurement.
{"formula": "NiGaTeO6", "space_group": "P-31c", "property": "Bader charges", "method": {"name": "r²SCAN+U (U = 2.4 eV on Ni), with Bader's analysis of the density", "program": "our DFT code", "known_error": "In our tests on over 100 crystals, our DFT code's and VASP's mean charges of an element differed by 0.01 e in the median, and by about 0.3 e at most, in perchlorates, where our DFT code's match a calculation with all the electrons."}, "notes": ["Sites are numbered by element in the order of the structure's list, and are given only where an element's atoms differ by 0.05 e or more.", "A range is over the atoms of one site, which the magnetic order or its distortion makes unlike.", "A Bader charge is not an oxidation state: in a salt it's usually smaller, and in an alloy it also counts how the atoms share the space.", "Our own script averages the atoms' charges, and gives any maximum of the density on a bond between two like atoms of a non-metal or metalloid to those atoms.", "The values leave out spin–orbit coupling.", "The remaining notes are on the crystal's structure and ground state.", "In our tests on oxides, the gap in r²SCAN with a U missed measured ones by 0.5 eV on average, and was about as often too wide as too narrow.", "r²SCAN+U can choose the wrong magnetic order, or give one to a crystal that really has none."], "caution": "The crystal's structure or ground state is in some doubt; see the notes after the results.", "structure": {"cell": {"a": 5.076, "c": 8.599}, "sites": [["Ni", "2b", 0, 0, 0], ["Ga", "2c", "1/3", "2/3", 0.25], ["Te", "2d", "2/3", "1/3", 0.25], ["O", "12i", 0.0069, 0.3515, 0.6294]], "relaxed_in": "r²SCAN+U (U = 2.4 eV on Ni)", "starting_structure": "a calculated one from the Alexandria database"}, "values": {"mean_charges_e": {"Ni": 1.46, "Ga": 2.02, "Te": 3.41, "O": -1.15}, "charges_of_unlike_sites_e": {"O": {"from": -1.21, "to": -1.04}}, "mean_basin_volumes_Å3": {"Ni": 9.0, "Ga": 6.9, "Te": 8.5, "O": 11.9}}, "ground_state": {"method": "r²SCAN+U", "program": "our DFT code", "energy_above_hull_meV_per_atom": 145, "magnetic_order": "antiferromagnetic"}, "notes_on_the_results": {"notes": ["The remaining notes are on the crystal's structure and ground state.", "In its magnetic order, a distortion strains the crystal by up to 2.8% and shifts atoms by up to 0.08 Å, which is averaged out in the structure that is given.", "The ground state's band edges weren't searched for again with spin–orbit coupling, so its gap with that may be too wide."]}, "run_times": {"this_property": ["Our DFT code, r²SCAN+U single point with Bader charges (36 atoms, 384 k-points, spin-polarised): 3.8 min on 16 vCPUs (AMD EPYC)."]}}